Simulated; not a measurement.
{"formula": "Li3IrH6", "space_group": "Pnma", "property": "Mössbauer parameters", "of": {"nucleus": "193Ir"}, "method": {"name": "r²SCAN", "program": "dft", "known_error": "These runs use's own PAW data, which differ from the ground state's."}, "notes": ["Spin–orbit coupling is left out, which can move the gradients at and beside Ir. In our tests it moved some heavy elements' by next to nothing, and Bi's in Bi₂Se₃ by over half.", "The line was fitted to shifts from −2.26 to +0.26 mm/s, so one outside that range may be further off.", "The remaining notes are on the crystal's structure and ground state.", "The gap in r²SCAN is typically 20 to 30% too narrow, by our tests.", "With spin–orbit coupling a gap in r²SCAN is usually too narrow, so it needn't be nearer the real one than the gap without."], "values": {"sites": {"Ir": {"isomer_shift_mm_per_s": 0.35, "quadrupole_splitting_mm_per_s": 0.63, "Vzz_1e21_V_per_m2": 4.03, "asymmetry": 0.29, "Vzz_axis": "at 86° to its shortest bond (to H)"}}}, "structure": {"cell": {"a": 8.464, "b": 4.742, "c": 8.501}, "sites": [["Li", "4c", 0.0401, 0.25, 0.1323], ["Li", "4c", 0.2292, 0.25, 0.7435], ["Li", "4c", 0.3977, 0.25, 0.0227], ["Ir", "4c", 0.2245, 0.25, 0.3971], ["H", "4c", 0.115, 0.25, 0.5585], ["H", "4c", 0.3294, 0.25, 0.2346], ["H", "8d", 0.1037, 0.0071, 0.3241], ["H", "8d", 0.1559, 0.5033, 0.9688]], "relaxed_in": "r²SCAN", "starting_structure": "a calculated one from the Materials Project"}, "ground_state": {"method": "r²SCAN", "program": "dft", "energy_above_hull_meV_per_atom": 0, "magnetic_order": "none"}, "notes_on_the_results": {"notes": ["The parameters are for atoms at rest. Velocities are for the γ ray of 73 keV. The splitting has the sign of eQVzz, for the ground level's tabulated quadrupole moment Q of +751 mb (Stone, IAEA, INDC(NDS)-0833, 2021).", "By Löwdin's projections in the DFT code, Ir's d orbitals hold 8.18 electrons, and dxy + dx²−y² − (dxz + dyz)/2 − dz² is +0.02, with z along the axis of Vzz. These counts move charge from anions to cations, so they compare only between sites with like neighbours, and to about 0.03 electron. A positive imbalance makes Vzz more positive, but uneven p orbitals, which aren't counted, often outweigh it.", "The isomer shift is against Ir metal, from the density at the nucleus by a straight line that is fitted to the measured shifts of 7 sites. So few sites make the known error itself unsure, and five of them are complex ions, which we calculated in salts of our own choice."]}, "run_times": {"this_property": ["r²SCAN single point with electric field gradients (40 atoms, 128 k-points): 15 s on 4 vCPUs (Intel Xeon).", "r²SCAN single point (40 atoms, 128 k-points): 11 s on 16 vCPUs (AMD EPYC).", "Together these used 3.9 vCPU-minutes."]}}